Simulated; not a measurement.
{"film": "amorphous In–Ga–Zn oxide (In:Ga:Zn = 4:1:1)", "defect": "one added H", "method": "Plane-wave PAW DFT in VASP 6.6.1, with the potentials In_d, Ga_d_GW, Zn, O and H, at 450 eV, in a periodic amorphous cell of about 72 metal atoms, made self-consistent at the one k-point (¼, ¼, ¼). Each run begins with a rough one in PBEsol, which in a charged cell gives a BRMIX warning, as it starts from neutral atoms. Every run is a single point at a structure that r²SCAN relaxed in our DFT code, in a cell that a learned potential had quenched. A defect's structure is a minimum from a search about one site. It needn't be the lowest there, nor its charge the stable one. The cell has one defect for about 100 O, and a uniform background cancels any charge. Its O are matched to the perfect film's by the least movement, which also names any vacant site, and a distance from the defect is from the nearest of that site and its H. r²SCAN and LAK are meta-GGAs, and HSE06 is a screened hybrid. A shift is a core electron's binding energy, as XPS sees it, less its element's mean in the perfect cell. An initial-state shift has no hole, and is that of the depth of r²SCAN's 1s level, for the metals too. A shift with the hole comes from the cost in total energy of taking an electron from one atom's O 1s, In 3d, Ga 2p or Zn 2p shell and out of the cell, while the valence electrons relax, without spin, and the atoms and the other core electrons are held. That cost less the 1s level's depth is set against its mean over eight O, or two atoms of that metal, drawn at random from the perfect cell, and the difference is added to the initial-state shift. A defect's cell is aligned with the perfect one on the levels of the half of the atoms that lie furthest from the defect. The atoms described are any hydroxyl's O, the nearest metal to any H on metal and, where electrons are trapped, the nearby metal or pair of metals whose spheres gain most s electrons in r²SCAN. Beside an H, those must also match the metals that hold the electrons in our DFT code. If that leaves no O or no metal, the most changed one is added, which is that within 4 Å whose 1s level the defect moves most, up or down. In, Ga and Zn count as bonded to O within 2.65, 2.35 and 2.5 Å, and to H within 2.45, 2.2 and 2.25, and H to O within 1.3.", "film's_making": "The film is modelled by 7 cubic, periodic and stoichiometric cells of 174 atoms, with no surface and no hydrogen of their own. A learned potential cooled each from a melt, at 10 K/ps from 1,900 to 700 K, at no pressure. 1 more of this film's cells was dropped for beginning to crystallise. r²SCAN relaxed the cells to zero pressure, though a cube keeps a shear stress of about 1 GPa, and aged them: it put a vacancy (neutral, and +2) or a proton at each O, or a hydride beside each metal atom, relaxed, undid that and relaxed again, and kept any form that was over 0.04 eV lower with no O–O or metal–metal bond. A wider search can still find lower ones. A sputtered or ALD film isn't made so, and its structure may differ.", "known_errors": "An initial-state shift can have the wrong sign beside a defect: in our first 450 or so defects, r²SCAN's hole added 0.4 to 1.0 eV at a hydroxyl, and took 0.3 to 1.0 eV from a metal with trapped electrons, 0.2 ± 0.1 from a hydride's metal and 0.1 ± 0.2 from an O beside a vacancy. Beside a charged defect that was alone, with no free carriers, the shifts would be roughly 0.2 eV higher for each positive charge and lower for each negative one, which can be 100% of them, and that isn't added. The few drawn atoms leave the zero of the shifts with a hole unsure by about 0.04 eV, or 8% of a shift of 0.5 eV. In five defects' cells, a cutoff of 600 eV or four k-points moved r²SCAN's shifts by at most 0.01 eV, or 2% of their mean size. Between gases, such shifts were within about 5% of those of PySCF with all electrons, though each metal had only two or three gases. No larger cell was tried, and no second code has repeated a film.", "lab_check": "Against hydroxyls' measured O 1s shifts in eight crystalline hydroxides and oxyhydroxides, r²SCAN's were 14% (0.16 eV) off on average, mostly too small, which passes our bar of 25%. LAK's and HSE06's were 12% off. In amorphous InGaZnO₄, ZnGa₂O₄ and ZnAl₂O₄, seven separations of O 1s from a metal's line, less the same in that metal's own oxide, were 92% (0.23 eV) off in r²SCAN, which misses that bar, though the sources themselves scatter by 0.1 to 0.3 eV. The shifts of metal–metal bonds in GaSe and InSe had the right sign and were 33% too small, but are too few for a test. No shift at a vacancy or a hydride was checked.", "series": "XPS shifts: added H atoms in amorphous In–Ga–Zn oxide (In:Ga:Zn = 4:1:1)", "cell": {"name": "cell 2, site 130", "atoms_with_no_defect": "In48 Ga12 Zn12 O102", "side_Å": 13.23, "film's_density_g/cm³": 6.37}, "charge": "−1", "hydrogen_is": "a hydroxyl", "atoms_within_4_Å_of_the_defect_or_described_below,_by_their_numbers_in_this_cell,_xyz_in_Å": "H 174: 0.00 0.00 0.00; O 156: 0.91 -0.33 0.03; In 23: -0.73 2.37 -0.18; O 108: -1.65 -1.60 0.99; Zn 67: 1.03 -2.33 -0.70; In 37: 1.75 -0.39 1.98; In 13: -1.25 0.14 -2.41; O 85: -0.65 -1.79 -2.00; In 36: 2.64 0.44 -1.30; O 107: 1.04 0.46 -2.78; O 112: -1.74 1.49 2.10; In 26: -3.03 -0.06 1.03; O 101: -3.00 -0.23 -1.16; O 130: 0.16 -0.76 3.35; In 46: -1.91 -2.86 -0.64; O 72: 2.26 -2.41 1.15; O 76: 2.51 -1.73 -1.84; O 80: 3.58 -0.06 0.55; O 128: 2.24 1.61 2.41; O 141: 0.47 3.67 1.24; O 168: 0.45 3.50 -1.72; In 16: -1.26 -2.29 2.97; O 86: -0.08 -3.91 -0.67", "about_this_form": ["In r²SCAN this form's highest filled level lies over the conduction edge or within 0.3 eV of it, so in a larger cell the band may take its electrons.", "Its H is bonded as at charge +1, and metals nearby trap the two further electrons. Except in Ga-rich films with no In, such forms nearly always lie over their site's form at +1 in HSE06, even with the Fermi level at the conduction edge."], "atoms": [{"line": "O 1s of atom 156", "is": "a hydroxyl's O", "neighbours_(and_how_many_O_each_metal_has)": "In at 2.12 Å (6 O), Zn at 2.13 Å (5 O), In at 2.31 Å (6 O); H at 0.973 Å", "from_the_defect_Å": 0.97, "in_the_perfect_film": "In at 2.07 Å (5 O), In at 2.14 Å (6 O), In at 2.23 Å (6 O)", "moved_from_there_Å": 0.99, "initial-state_shift_in_r²SCAN_eV": 0.64, "of_which_the_change_from_the_perfect_film_eV": 0.64, "shift_with_the_hole_eV": {"r²SCAN": 0.94, "LAK": 0.98, "HSE06": 0.87}}, {"line": "In 3d of atom 23", "is": "a metal with a share of the trapped electrons", "neighbours": "O at 2.12, 2.25, 2.27 and 2.64 Å; nearest metal In at 3.19 Å", "from_the_defect_Å": 2.48, "in_the_perfect_film": "O at 2.07, 2.10, 2.14, 2.22 and 2.33 Å; nearest metal In at 3.14 Å", "moved_from_there_Å": 0.43, "s_electrons_gained_in_r²SCAN": 0.24, "initial-state_shift_in_r²SCAN_eV": 0.09, "of_which_the_change_from_the_perfect_film_eV": -0.31, "shift_with_the_hole_eV": {"r²SCAN": -0.73, "LAK": -0.73, "HSE06": -0.84}}], "other_atoms_within_4_Å": {"columns": "the atom (and its neighbours), its distance from the defect in Å, its initial-state shift in r²SCAN, and the change in that from the perfect film, in eV", "rows": ["O 108 (In3) 2.50 -0.69 -0.02", "Zn 67 (5 O, was 4 O) 2.64 -0.30 -0.41", "In 37 (6 O) 2.67 -0.29 -0.32", "In 13 (5 O) 2.72 -0.07 0.01", "O 85 (In2Zn2) 2.76 -0.55 -0.27", "In 36 (6 O) 2.97 0.04 -0.01", "O 107 (In4) 3.00 0.15 -0.04", "O 112 (In3Ga) 3.11 -0.07 -0.36", "In 26 (6 O) 3.20 -0.13 0.07", "O 101 (In2Ga) 3.23 -0.02 -0.12", "O 130 (In3Zn) 3.44 -0.19 -0.12", "In 46 (5 O) 3.50 -0.41 -0.05", "O 72 (In2GaZn) 3.50 0.07 -0.28", "O 76 (In3Zn) 3.56 -0.10 -0.17", "O 80 (In4) 3.63 -0.13 -0.16", "O 128 (In3, was In3Ga) 3.67 -0.42 -0.45", "O 141 (In4) 3.90 -0.03 -0.12", "O 168 (In3Ga) 3.92 -0.17 -0.18", "In 16 (6 O) 3.96 -0.76 -0.10", "O 86 (In2Zn) 3.97 -0.48 -0.12"]}, "initial-state_shifts_in_r²SCAN_of_the_cell's_101_O_other_than_a_hydroxyl's": {"mean_change_from_the_perfect_film_of_the_13_within_4_Å_eV": -0.19, "greatest_eV": {"here": 0.85, "at_the_same_sites_in_the_perfect_film": 0.87}, "number_over_+0.8_eV": {"here": 1, "at_the_same_sites_in_the_perfect_film": 1}}, "rough_addition_to_the_shifts_beside_the_defect_if_it_were_alone,_with_no_background_or_free_carriers,_as_a_point_charge_in_the_film's_calculated_static_permittivity_eV": -0.18, "mean_seconds_for_one_hole_on_16_vCPUs,_with_the_last_two_starting_from_r²SCAN's_orbitals": {"the start in PBEsol": 308, "r²SCAN": 550, "LAK": 666, "HSE06": 3050}, "run_times": ["r²SCAN ground state, with core levels and field gradients, in VASP, 2 runs (174 to 175 atoms): 841 to 924 s each on 16 vCPUs (AMD EPYC).", "single points with a core hole in r²SCAN, then LAK, then HSE06, in VASP, 2 runs (175 atoms): 3,630 to 5,521 s each on 16 vCPUs (AMD EPYC, Intel Xeon).", "LAK ground state, with core levels and field gradients, in VASP (175 atoms): 624 s on 16 vCPUs (Intel Xeon).", "HSE06 ground state, with core levels and field gradients, in VASP (175 atoms): 3,833 s on 16 vCPUs (AMD EPYC)."]}